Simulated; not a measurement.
{"material": "amorphous B₀.₅Si₀.₅N₁.₁₇ on SiGe", "family": "amorphous insulators on silicon, germanium and other cubic channels", "design": {"channel": "SiGe", "host": "Si", "guest": "B", "share": 0.5, "nitrogen": 1}, "what": "one cell of amorphous B₀.₅Si₀.₅N₁.₁₇", "formula": "B33N77Si33", "method": "Quenched from the melt with the learned potential PET-MAD, which also gave the vibrations, and relaxed with its cell in r²SCAN (our DFT code). The gap with vibrations is from one snapshot, so its difference from the gap at rest is noisy. A gap is at Γ. It passes over one filled level for every 20 anions, and up to as many empty ones that are spread over fewer than ten atoms. The optical permittivity is from r²SCAN in VASP.", "check_against_measurements": {"summary": "This method failed its check, against internal photoemission from one group on 12 channels and photoemission from seven groups on silicon. Between channels, a change in the insulator's conduction edge over the channel's valence edge was 0.68 eV off (root mean square), where 0.5 was allowed and predicting no change gives 0.70. A change of insulator was 0.69 eV off for electrons, against 0.64, and 0.87 for holes, against 0.92. Without silica, both were about twice as far off as predicting no change. Against internal photoemission, the conduction edges of insulators other than silica lay 0.5 eV too low on silicon, on average, and 0.5 eV too high on germanium. Barriers for holes were 0.7 eV too high on average, and Al₂O₃'s and HfO₂'s on silicon 0.9 to 2.3 eV too high. Nine of the alloy channels weren't compared, SiGe among them. The channel's gap, which the barrier for electrons subtracts, is unchecked, as are the density, the permittivity and the bonds.", "properties": {}}, "caveats": ["By our own rule, a cell is partly crystallised if its cations' strongest Bragg peak is over half a perfect crystal's. Glassy ones have 0.15 to 0.4 of it, and some lie between.", "The hybrid's gaps of these glasses can miss those of real films by about 2 eV either way. Silica's is 9.9 eV against a measured 8.9 (Afanas'ev and Stesmans, 2000)."], "quench_ps": 13.8, "partly_crystallised": false, "density_g_cm3": 2.387, "optical_permittivity_zz": 3.415, "gap_ev": {"r2scan": 3.038, "hse06": 3.926, "dielectric_dependent_pbe0": 5.054, "dielectric_dependent_pbe0_with_vibrations": 5.381}, "cations": {"B": {"anions_around": 3.0, "median_bond_angstrom": 1.462}, "Si": {"anions_around": 4.03, "median_bond_angstrom": 1.735}}, "largest_force_left_ev_angstrom": 0.05, "structure_from_learned_potential": {"lattice_angstrom": [[11.823, 0.0, 0.0], [0.0, 11.823, 0.0], [0.0, 0.0, 11.823]], "sites_fractional": [["N", 0.4533, 0.3869, 0.5735], ["Si", 0.9425, 0.8608, 0.8412], ["N", 0.5859, 0.1611, 0.0949], ["N", 0.7537, 0.2807, 0.7181], ["N", 0.4013, 0.2939, 0.9433], ["N", 0.8526, 0.1688, 0.913], ["N", 0.0469, 0.225, 0.4993], ["B", 0.8032, 0.3809, 0.6985], ["N", 0.665, 0.5183, 0.9516], ["N", 0.9175, 0.8264, 0.428], ["N", 0.0671, 0.6076, 0.7216], ["N", 0.8613, 0.6025, 0.2927], ["N", 0.2513, 0.4715, 0.2969], ["Si", 0.6584, 0.007, 0.6926], ["N", 0.0989, 0.3962, 0.1712], ["N", 0.059, 0.1309, 0.8914], ["Si", 0.8106, 0.0929, 0.482], ["N", 0.9316, 0.9996, 0.7986], ["B", 0.1685, 0.0091, 0.6265], ["N", 0.4958, 0.8332, 0.3115], ["N", 0.7672, 0.5146, 0.4634], ["Si", 0.3664, 0.7724, 0.3158], ["B", 0.9753, 0.8548, 0.3149], ["N", 0.4149, 0.2459, 0.4086], ["N", 0.0124, 0.6095, 0.1343], ["B", 0.3527, 0.3832, 0.8717], ["Si", 0.7981, 0.7727, 0.9573], ["B", 0.9361, 0.6635, 0.2126], ["B", 0.8032, 0.8674, 0.396], ["B", 0.8382, 0.0671, 0.8413], ["N", 0.4992, 0.6532, 0.011], ["Si", 0.3976, 0.6097, 0.9171], ["B", 0.4604, 0.1157, 0.7342], ["Si", 0.7024, 0.3003, 0.3784], ["N", 0.5798, 0.4379, 0.7787], ["N", 0.9095, 0.8541, 0.9917], ["N", 0.683, 0.7294, 0.0199], ["N", 0.2622, 0.9652, 0.6851], ["B", 0.4711, 0.9529, 0.9861], ["N", 0.2795, 0.2857, 0.2525], ["N", 0.0786, 0.9985, 0.1037], ["B", 0.2839, 0.0088, 0.7969], ["Si", 0.721, 0.556, 0.3307], ["B", 0.9603, 0.1866, 0.9542], ["B", 0.5615, 0.561, 0.7512], ["Si", 0.0899, 0.7475, 0.696], ["Si", 0.9815, 0.5319, 0.6354], ["N", 0.7036, 0.0916, 0.5823], ["N", 0.9724, 0.6124, 0.5125], ["N", 0.6478, 0.8631, 0.6992], ["N", 0.4323, 0.0657, 0.9974], ["B", 0.4909, 0.3015, 0.4886], ["B", 0.0947, 0.5167, 0.1514], ["N", 0.7874, 0.9885, 0.3893], ["Si", 0.9642, 0.2629, 0.3813], ["B", 0.0387, 0.2902, 0.1523], ["B", 0.4825, 0.5722, 0.3047], ["N", 0.2231, 0.7588, 0.6522], ["Si", 0.7269, 0.2127, 0.8526], ["N", 0.7207, 0.0695, 0.8107], ["N", 0.3777, 0.6364, 0.2792], ["Si", 0.0168, 0.8594, 0.0937], ["Si", 0.3545, 0.163, 0.9328], ["B", 0.432, 0.3864, 0.0196], ["N", 0.0916, 0.0951, 0.6757], ["N", 0.4718, 0.4494, 0.3148], ["N", 0.1368, 0.9615, 0.518], ["Si", 0.4843, 0.3515, 0.7127], ["N", 0.6488, 0.3014, 0.9336], ["N", 0.2145, 0.0781, 0.3163], ["N", 0.3448, 0.3646, 0.7528], ["N", 0.253, 0.8378, 0.3432], ["Si", 0.1906, 0.7986, 0.9118], ["Si", 0.1051, 0.3629, 0.508], ["B", 0.6005, 0.7619, 0.323], ["B", 0.1535, 0.5304, 0.6759], ["N", 0.2697, 0.5497, 0.6587], ["N", 0.9934, 0.4055, 0.4064], ["Si", 0.9125, 0.529, 0.4116], ["B", 0.0244, 0.131, 0.5717], ["N", 0.2475, 0.3757, 0.4927], ["Si", 0.3403, 0.3732, 0.3631], ["N", 0.4554, 0.6091, 0.7826], ["Si", 0.6508, 0.2211, 0.6185], ["B", 0.0325, 0.0749, 0.7809], ["Si", 0.7516, 0.576, 0.5919], ["B", 0.5919, 0.2732, 0.0372], ["N", 0.8465, 0.4809, 0.6691], ["N", 0.6987, 0.4208, 0.2844], ["N", 0.9334, 0.0518, 0.5428], ["N", 0.3504, 0.1109, 0.7992], ["Si", 0.3362, 0.1637, 0.3012], ["B", 0.6945, 0.9568, 0.3199], ["B", 0.298, 0.8505, 0.6614], ["Si", 0.7296, 0.7482, 0.7023], ["N", 0.9581, 0.7921, 0.2134], ["N", 0.1979, 0.5912, 0.148], ["N", 0.4077, 0.8026, 0.6808], ["Si", 0.1602, 0.0361, 0.9899], ["Si", 0.9955, 0.9205, 0.5245], ["Si", 0.5013, 0.9528, 0.2241], ["N", 0.0731, 0.8094, 0.8258], ["B", 0.1212, 0.2119, 0.9708], ["N", 0.8247, 0.2248, 0.4125], ["B", 0.6315, 0.4241, 0.8905], ["N", 0.2267, 0.1658, 0.0054], ["N", 0.42, 0.0771, 0.2125], ["Si", 0.5684, 0.3742, 0.2345], ["Si", 0.3332, 0.6754, 0.7211], ["N", 0.6271, 0.0217, 0.25], ["N", 0.4971, 0.8941, 0.0926], ["N", 0.6189, 0.292, 0.499], ["N", 0.8034, 0.7108, 0.585], ["N", 0.6998, 0.8311, 0.3385], ["Si", 0.546, 0.788, 0.0089], ["N", 0.5265, 0.366, 0.0955], ["B", 0.9192, 0.7288, 0.5391], ["N", 0.5952, 0.637, 0.3179], ["N", 0.6163, 0.2395, 0.2795], ["Si", 0.5082, 0.8755, 0.7494], ["B", 0.2045, 0.3781, 0.2342], ["N", 0.5051, 0.8747, 0.8963], ["N", 0.987, 0.8085, 0.6159], ["N", 0.287, 0.6982, 0.8728], ["B", 0.121, 0.6723, 0.1044], ["Si", 0.0851, 0.0722, 0.2408], ["Si", 0.3169, 0.4199, 0.6132], ["N", 0.1307, 0.7788, 0.0463], ["N", 0.2326, 0.9491, 0.9019], ["N", 0.0413, 0.9578, 0.3212], ["N", 0.5136, 0.0143, 0.7066], ["N", 0.5328, 0.2148, 0.7087], ["N", 0.0258, 0.2559, 0.0322], ["N", 0.652, 0.6199, 0.6902], ["B", 0.4758, 0.1091, 0.1032], ["N", 0.823, 0.7725, 0.8175], ["B", 0.2764, 0.5712, 0.2407], ["B", 0.6193, 0.6148, 0.9918], ["B", 0.6188, 0.143, 0.214], ["N", 0.0846, 0.4311, 0.6333], ["Si", 0.1816, 0.9507, 0.3812], ["N", 0.3658, 0.474, 0.9578], ["N", 0.0157, 0.2084, 0.2459]]}, "structure_after_r2scan": {"lattice_angstrom": [[11.928, -0.111, 0.293], [-0.111, 11.818, 0.15], [0.293, 0.15, 11.67]], "sites_fractional": [["N", 0.4513, 0.3815, 0.5713], ["Si", 0.9418, 0.8609, 0.8393], ["N", 0.582, 0.1584, 0.0914], ["N", 0.7553, 0.2826, 0.7123], ["N", 0.4057, 0.2911, 0.9452], ["N", 0.8579, 0.176, 0.9057], ["N", 0.0474, 0.229, 0.4984], ["B", 0.804, 0.3847, 0.697], ["N", 0.6562, 0.5219, 0.9462], ["N", 0.9089, 0.8229, 0.4275], ["N", 0.0674, 0.6128, 0.7155], ["N", 0.8583, 0.6003, 0.2938], ["N", 0.2546, 0.467, 0.2922], ["Si", 0.6615, 0.0095, 0.7016], ["N", 0.1087, 0.3937, 0.1651], ["N", 0.0599, 0.1259, 0.893], ["Si", 0.814, 0.0923, 0.4799], ["N", 0.9298, 0.0016, 0.7995], ["B", 0.1746, 0.0132, 0.6229], ["N", 0.4965, 0.8298, 0.3217], ["N", 0.7634, 0.5148, 0.4711], ["Si", 0.3684, 0.768, 0.3165], ["B", 0.9723, 0.8482, 0.3163], ["N", 0.4117, 0.2427, 0.4078], ["N", 0.0191, 0.606, 0.1407], ["B", 0.3539, 0.3815, 0.8779], ["Si", 0.7923, 0.7745, 0.9617], ["B", 0.9374, 0.6594, 0.2137], ["B", 0.7991, 0.8663, 0.3974], ["B", 0.8388, 0.0701, 0.8424], ["N", 0.489, 0.6513, 0.0119], ["Si", 0.3887, 0.6076, 0.9198], ["B", 0.4628, 0.1167, 0.7371], ["Si", 0.7039, 0.297, 0.3725], ["N", 0.5756, 0.4389, 0.7756], ["N", 0.9078, 0.8495, 0.9938], ["N", 0.672, 0.7296, 0.0212], ["N", 0.2671, 0.9703, 0.6807], ["B", 0.4642, 0.9507, 0.9922], ["N", 0.2848, 0.2837, 0.2498], ["N", 0.0731, 0.9951, 0.1071], ["B", 0.2844, 0.0117, 0.7938], ["Si", 0.7186, 0.5554, 0.337], ["B", 0.9627, 0.1901, 0.9508], ["B", 0.5561, 0.5623, 0.7528], ["Si", 0.0932, 0.7533, 0.6868], ["Si", 0.9818, 0.5379, 0.6335], ["N", 0.7089, 0.0933, 0.5865], ["N", 0.9718, 0.6147, 0.5067], ["N", 0.6492, 0.8652, 0.7069], ["N", 0.4251, 0.0622, 0.0033], ["B", 0.4882, 0.2963, 0.4866], ["B", 0.1026, 0.5156, 0.1527], ["N", 0.7875, 0.9884, 0.3883], ["Si", 0.9674, 0.266, 0.3809], ["B", 0.0447, 0.2898, 0.1476], ["B", 0.4832, 0.5703, 0.3077], ["N", 0.2295, 0.7627, 0.6478], ["Si", 0.7303, 0.2163, 0.8527], ["N", 0.7216, 0.0715, 0.8189], ["N", 0.3803, 0.6334, 0.2805], ["Si", 0.0135, 0.8568, 0.0924], ["Si", 0.3536, 0.1612, 0.9354], ["B", 0.4311, 0.3828, 0.0231], ["N", 0.0918, 0.0944, 0.6715], ["N", 0.4722, 0.4474, 0.3163], ["N", 0.1447, 0.9678, 0.5154], ["Si", 0.4831, 0.3506, 0.7122], ["N", 0.651, 0.3053, 0.9321], ["N", 0.2142, 0.0753, 0.308], ["N", 0.3438, 0.3653, 0.7575], ["N", 0.2552, 0.8339, 0.337], ["Si", 0.1865, 0.7999, 0.907], ["Si", 0.105, 0.3666, 0.508], ["B", 0.5994, 0.7603, 0.33], ["B", 0.1521, 0.5343, 0.6714], ["N", 0.2694, 0.5506, 0.6561], ["N", 0.9945, 0.4089, 0.4062], ["Si", 0.9098, 0.5289, 0.4132], ["B", 0.0265, 0.1293, 0.5686], ["N", 0.2483, 0.3777, 0.4953], ["Si", 0.3399, 0.3705, 0.3619], ["N", 0.449, 0.608, 0.7824], ["Si", 0.6529, 0.222, 0.6172], ["B", 0.0332, 0.0737, 0.7805], ["Si", 0.752, 0.5795, 0.599], ["B", 0.5891, 0.2726, 0.0365], ["N", 0.8463, 0.4884, 0.6768], ["N", 0.6972, 0.4238, 0.286], ["N", 0.9369, 0.0526, 0.5356], ["N", 0.351, 0.1131, 0.7991], ["Si", 0.3382, 0.1621, 0.3014], ["B", 0.6948, 0.9577, 0.322], ["B", 0.3033, 0.8557, 0.6584], ["Si", 0.7298, 0.751, 0.7071], ["N", 0.9581, 0.7884, 0.2151], ["N", 0.2037, 0.5954, 0.1485], ["N", 0.41, 0.8068, 0.6808], ["Si", 0.1546, 0.0354, 0.9871], ["Si", 0.002, 0.9257, 0.5071], ["Si", 0.5043, 0.9497, 0.231], ["N", 0.0726, 0.8136, 0.8193], ["B", 0.1208, 0.2114, 0.9672], ["N", 0.8264, 0.227, 0.4095], ["B", 0.6293, 0.4265, 0.886], ["N", 0.2218, 0.1645, 0.005], ["N", 0.4247, 0.0712, 0.221], ["Si", 0.5706, 0.3744, 0.2338], ["Si", 0.3317, 0.6766, 0.7202], ["N", 0.6305, 0.0201, 0.2486], ["N", 0.4933, 0.8912, 0.0996], ["N", 0.615, 0.2839, 0.4939], ["N", 0.8078, 0.7131, 0.5906], ["N", 0.6974, 0.8313, 0.3428], ["Si", 0.5376, 0.7858, 0.0135], ["N", 0.5237, 0.3633, 0.0973], ["B", 0.921, 0.7324, 0.5341], ["N", 0.5938, 0.6355, 0.324], ["N", 0.6243, 0.2393, 0.271], ["Si", 0.5068, 0.8762, 0.7529], ["B", 0.2111, 0.3749, 0.2287], ["N", 0.4958, 0.8724, 0.9017], ["N", 0.9964, 0.8101, 0.6017], ["N", 0.2806, 0.6961, 0.8721], ["B", 0.1248, 0.6741, 0.1077], ["Si", 0.0858, 0.0697, 0.2423], ["Si", 0.317, 0.4195, 0.6161], ["N", 0.128, 0.7796, 0.0447], ["N", 0.2291, 0.9494, 0.8992], ["N", 0.0426, 0.9496, 0.3315], ["N", 0.5178, 0.0161, 0.7134], ["N", 0.535, 0.2163, 0.7116], ["N", 0.0261, 0.2601, 0.027], ["N", 0.6494, 0.625, 0.6956], ["B", 0.4739, 0.1047, 0.1046], ["N", 0.8218, 0.7746, 0.8199], ["B", 0.28, 0.5705, 0.2392], ["B", 0.6088, 0.6145, 0.9902], ["B", 0.6183, 0.1409, 0.2097], ["N", 0.0805, 0.4358, 0.6322], ["Si", 0.1888, 0.947, 0.3779], ["N", 0.3609, 0.4691, 0.9651], ["N", 0.0214, 0.2069, 0.2455]]}, "run_times": ["r²SCAN and HSE06 on the channel's crystal in our DFT code (8 atoms): 40 s on 16 vCPUs (AMD EPYC).", "melt, quench and vibrations of the glass with PET-MAD, 6 runs (143 atoms): 3,336 to 3,526 s each on 4 vCPUs (AMD EPYC).", "r²SCAN relaxation of the glass in our DFT code, 5 runs (143 atoms): 139 to 373 s each on 16 vCPUs (AMD EPYC, Intel Xeon).", "levels of the glass in our DFT code, once with HSE06 and twice with dielectric-dependent PBE0, 5 runs (143 atoms): 157 to 304 s each on 16 vCPUs (AMD EPYC).", "r²SCAN relaxation of the glass in our DFT code, with no result: 268 s on 16 vCPUs (AMD EPYC).", "melt and quench of the insulator on the channel with PET-MAD, 10 runs (272 atoms): 706 to 1,615 s each on 16 vCPUs (AMD EPYC, Intel Xeon).", "r²SCAN relaxation of the stack in our DFT code, 10 runs (272 atoms): 162 to 262 s each on 16 vCPUs (AMD EPYC, Intel Xeon)."]}